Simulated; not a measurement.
{"formula": "Mn3O4", "space_group": "I4_1/amd", "property": "relaxed structure and ground state", "method": {"name": "r²SCAN", "program": "VASP 6.6.1", "in_general": "The crystal is relaxed with density functional theory in VASP, a plane-wave PAW code, using r²SCAN, a meta-GGA functional, with spin. DFT starts from a learned potential's guess (PET-MAD or PET-OMat) where that lies near the starting structure, and from the starting structure too where the guess goes far. A few collinear magnetic orders are tried wherever a moment survives, and the relaxation keeps the starting symmetry unless such an order lowers it. All this is at 0 K, for perfectly ordered crystals, without zero-point energy, spin–orbit coupling, a Hubbard U or long-range dispersion forces. VASP gives the energies, forces and stresses, and our own optimiser moves the atoms and the cell, with the stress corrected for the finite cutoff."}, "structure": {"origin_choice": 2, "cell": {"a": 5.748, "c": 9.431}, "sites": [["Mn", "4a", 0, 0.75, 0.125], ["Mn", "8d", 0, 0, 0.5], ["O", "16h", 0, 0.0268, 0.257]], "relaxed_in": "r²SCAN", "starting_structure": "a measured one from the Crystallography Open Database", "before_relaxation": {"space_group": "I4_1/amd", "origin_choice": 2, "cell": {"a": 5.769, "c": 9.46}, "sites": [["Mn", "4a", 0, 0.75, 0.125], ["Mn", "8d", 0, 0, 0.5], ["O", "16h", 0, 0.0277, 0.2592]]}}, "values": {"volume_Å3_per_atom": 11.13, "density_g_per_cm3": 4.88, "formation_energy_eV_per_atom": -2.094, "cohesive_energy_eV_per_atom": 5.08, "band_gap_eV": 1.16, "least_direct_gap_eV": 1.17, "magnetic_order": "antiferromagnetic", "net_spin_moment_μB_per_formula_unit": 0.0, "largest_atomic_spin_moment_μB": 3.92}, "measured": ["Measured at 295 K: a = 5.769 Å and c = 9.460 Å (Baron et al., American Mineralogist 83, 786, 1998; COD 9001963). The relaxed volume is 1.0% smaller. In the measured cell, the relaxed fractional coordinates put every atom within 0.03 Å of its measured place."], "notes_on_the_results": {"notes": ["Relaxed Mn₃O₄: space group I4_1/amd, 14 atoms in the primitive cell, 11.13 Å³ per atom, 4.88 g/cm³", "Neighbours: Mn1 has 4 O at 2.02 Å [MnO₄ tetrahedron, angles 104 to 112°]. Mn2 has 6 O (4 at 1.93 and 2 at 2.30 Å) [MnO₆ octahedron, uneven bonds, angles 83 to 97°]. O has 4 Mn (2 at 1.93, 1 at 2.02 and 1 at 2.30 Å). The shortest Mn–Mn distance is 2.87 Å.", "Formation energy: −2.094 eV per atom, from antiferromagnetic δ-Mn (space group Im-3m, lower in r²SCAN than its usual form) and O₂ molecules.", "Cohesive energy: 5.08 eV per atom, from free atoms. The elements' own are Mn 3.23, O 2.81.", "Magnetism: antiferromagnetic, with no net moment. Spins are opposed in all of the Mn2–Mn2 pairs at 2.87 Å and in half at 3.11 Å. The spins form (110) layers 1.0 Å apart, two up and two down. The moments within atomic spheres, whose radii are about 0.4 of each atom's shortest bond and so grow with it, are Mn1 ±3.92; Mn2 ±3.25; O ±0.06 and ±0.03 μB.", "This is the lowest state found from 14 collinear starts. On the structure relaxed from parallel spins, rougher runs with fewer k-points give the states these energies in meV per Mn, by the share of pairs that are opposed: this order (all of Mn2–Mn2 at 2.89 Å, half of Mn1–Mn2 at 3.45 Å and all of Mn1–Mn1 at 3.74 Å), −77; all of Mn2–Mn2 at 2.89 Å, half of Mn1–Mn2 at 3.45 Å and half of Mn1–Mn1 at 3.74 Å, −73; all of Mn2–Mn2 at 2.89 Å, half of Mn1–Mn2 at 3.45 Å and none of Mn1–Mn1 at 3.74 Å, −71; parallel, 0. With each relaxed and with the full k-points, this state lies 83 meV per Mn below parallel spins. The list leaves out further states, from −68 up.", "This order strains the crystal by up to 0.5% and shifts atoms by up to 0.03 Å, which is averaged out in the structure above.", "Band gap (r²SCAN): 1.16 eV, indirect, from a point near k = (0.38, 0.38, 0.57) to a point near k = (0.5, 0.5, 0.38). At their nearest, the two edges' k-points lie 0.19 Å⁻¹ apart. The least direct gap is 1.17 eV, at a point near k = (0.5, 0.5, 0.35). Here k is in the reciprocal axes of the conventional cell."]}, "run_times": {"this_calculation": ["VASP, r²SCAN single point, 17 runs (spin-polarised): from 3.3 min (14 atoms, 32 k-points, light settings) to 25 min (28 atoms, 32 k-points, light settings) on 4 vCPUs, summing to 2.5 h.", "VASP, r²SCAN single point, 4 runs (spin-polarised): from 5.8 min (14 atoms, 128 k-points) to 22 min (28 atoms, 64 k-points) on 16 vCPUs, summing to 42 min.", "The learned potential PET-OMat, finite-difference Hessian to precondition DFT's relaxation, 4 runs: from 9 s (14 atoms) to 13 s (28 atoms) on 4 vCPUs, summing to 45 s.", "VASP, r²SCAN relaxation, 4 runs (spin-polarised): from 9.8 min (14 atoms, 32 k-points, 4 steps) to 35 min (28 atoms, 36 k-points, 6 steps) on 16 vCPUs (AMD EPYC), summing to 73 min.", "VASP, r²SCAN single point with band energies (14 atoms, 128 k-points, bands at 235 k-points, spin-polarised): 36 min on 16 vCPUs (AMD EPYC).", "Together these used 50 vCPU-hours."]}}